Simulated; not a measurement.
{"material": "amorphous SiO₂/largely crystalline HfO₂ with an oxide layer of 75% Ba and 25% B", "family": "dipole layers between amorphous silica and largely crystalline hafnia", "design": {"dopant": "B", "codopant": "Ba", "share": 75}, "added_cations_1e14_per_cm2": {"B": 1.81, "Ba": 5.44}, "method": "Learned potentials made this structure. NEP89 quenched the two films, and PET-MAD relaxed them, and then, with every mass set to 25 u, melted the middle of the stack at 5000 K, held it at 3200 K for 4.5 ps, cooled it to 1400 K in 9 ps and then to 100 K, and relaxed it. r²SCAN at 500 eV (PAW, Γ point, dipole correction) then relaxed it for up to 12 steps, towards 0.12 eV/Å. Atoms tagged 0 stayed where the potentials put them, and those tagged 2 moved as one body. The undoped stacks' and crystalline oxides' values were calculated beforehand in the DFT code, with the same PAW files. A threshold shift is the vacuum step of a blank, which is the same stack with a layer of HfO₂, less this stack's.", "check_against_measurements": "This method missed its check: for six elements, differences between mean shifts were 0.32 V off, where 0.25 was allowed and predicting no change gives 0.44. That supports a large change's direction, and not its size. The other quantities are unchecked. No measured shift was compared for B. No measured shift was compared for Ba.", "limits": "There is no silicon channel, gate metal or fixed charge, and the layer was put at the interface by hand. The potentials have no explicit long-range electrostatics. PET-MAD's energies favour large dipoles more than r²SCAN's do, so it probably exaggerates differences between layers. The slab's free faces can set its gap. The melt's height is fixed by an assumed volume for each oxide, which the added thickness mostly repeats.", "note": "This is one small glass. Its step scatters from glass to glass by 0.6 to 1.2 V, depending on the layer, so only the mean of many is a prediction. A state's shares are as the DFT code divides it among the atoms, and another division would give other shares.", "zero_of_the_shifts": "The blank only adds HfO₂ to HfO₂, which should shift nothing, yet its vacuum step lies 0.26 ± 0.05 V from that of the stack with no layer, for an unknown cause. So the zero of these shifts is unsure by about that much, and those from the blank were mostly more negative than the measured ones.", "threshold_shift_of_all_cells_V": {"mean": -1.201, "standard_error": 0.093, "cells": 127, "mean_from_the_stack_with_no_layer": -0.94}, "r2SCAN": {"vacuum_step_hafnia_less_silica_eV": -0.264, "slab_gap_eV": 3.897, "highest_filled_state_shares": {"O": 0.94, "Si": 0.0, "Hf": 0.01, "B": 0.01, "Ba": 0.03}, "lowest_empty_state_shares": {"O": 0.64, "Si": 0.13, "Hf": 0.06, "B": 0.01, "Ba": 0.16}, "threshold_shift_V": -1.438, "largest_force_left_eV_per_angstrom": 0.118, "dopants": {"B": {"effective_coordination_number": 2.98, "oxygen_bond_angstrom": 1.378, "share_of_its_oxygens_on_Si": 0.0, "share_of_its_oxygens_on_Hf": 0.67}, "Ba": {"effective_coordination_number": 4.71, "oxygen_bond_angstrom": 2.65, "share_of_its_oxygens_on_Si": 0.52, "share_of_its_oxygens_on_Hf": 0.38}}, "Si_O_Si_bridges": 45, "oxygens_on_one_Si": 6, "O_O_bonds": 0}, "structure_from_the_learned_potentials": {"cell_angstrom": [10.5, 10.5, 29.0], "elements": "O O O O O Si Si Si Si O Si Si O O O O O O O O Si Si O O Si Si O O O O Si O O Si Si O O Si O O Si Si Si Si O Si O O O O O O Si Si O O O Si O O O O O Si O O O O O Si O O Hf O Hf Hf Hf Hf O O O O O O O O O O O Hf O O O O O O O O O O O O O O Hf Hf Hf O O O O O Hf Hf Hf O O O O O Hf Hf Hf Hf Hf Hf O Hf O Hf Hf O O O O O Hf Hf O O Hf O O O B O Ba Ba O O Ba O O O O Ba O Ba Ba B O", "tags": "01101001111001001110010101100011110000111111101110000111000000000011100122111121112121122122212112121221121221212121121212212222112211112122211211111111111111111", "positions_angstrom": [[1.5, 6.109, 8.432], [8.744, 3.383, 10.227], [9.519, 9.424, 11.647], [9.453, 1.032, 5.105], [10.288, 6.948, 12.491], [4.208, 8.184, 6.11], [9.647, 2.476, 5.9], [9.751, 5.69, 13.528], [9.482, 7.781, 11.38], [3.65, 9.178, 10.207], [8.218, 4.594, 9.251], [3.072, 6.487, 8.299], [7.533, 4.379, 7.801], [9.513, 4.337, 12.54], [8.498, 3.562, 5.486], [2.8, 2.696, 7.424], [2.403, 1.666, 9.798], [0.987, 3.488, 10.985], [5.701, 0.411, 13.689], [9.347, 2.106, 7.463], [7.524, 4.675, 6.215], [9.929, 3.269, 11.402], [7.769, 8.031, 7.544], [5.889, 5.262, 12.194], [6.704, 9.218, 7.574], [0.017, 6.621, 8.714], [5.533, 7.566, 11.174], [3.265, 4.152, 5.34], [8.193, 6.123, 5.83], [9.105, 8.671, 5.304], [2.424, 2.67, 11.165], [5.87, 2.68, 12.323], [9.114, 0.495, 9.617], [6.025, 1.066, 12.276], [9.963, 10.041, 5.616], [0.976, 9.902, 5.097], [5.645, 8.907, 6.389], [2.952, 1.328, 8.289], [5.197, 0.501, 11.012], [9.869, 1.651, 11.842], [6.602, 6.353, 11.204], [3.918, 7.705, 10.943], [8.977, 0.432, 11.221], [4.83, 3.96, 12.391], [9.605, 5.36, 9.028], [2.338, 2.895, 5.867], [7.544, 0.583, 11.892], [3.573, 6.595, 9.822], [7.064, 5.504, 9.929], [3.351, 7.867, 7.463], [0.69, 3.065, 5.735], [9.98, 10.101, 7.239], [4.397, 5.188, 5.978], [4.844, 10.176, 9.691], [5.97, 9.224, 9.026], [3.692, 3.75, 11.21], [5.934, 4.643, 5.775], [2.359, 10.478, 5.712], [3.961, 5.355, 7.546], [3.424, 9.337, 5.29], [2.252, 0.192, 7.344], [2.692, 1.472, 5.117], [4.458, 0.77, 8.552], [8.807, 7.499, 6.437], [10.143, 7.243, 7.3], [4.354, 6.725, 5.363], [7.935, 7.281, 11.535], [8.334, 6.149, 14.127], [4.257, 4.158, 13.871], [9.003, 0.622, 8.02], [7.481, 0.161, 7.59], [10.253, 7.659, 9.947], [4.012, 4.978, 23.474], [5.162, 3.227, 23.899], [8.285, 8.496, 19.764], [5.62, 3.215, 18.341], [0.308, 6.709, 18.674], [0.384, 10.19, 18.384], [10.412, 3.236, 23.903], [9.278, 9.77, 14.67], [1.604, 6.753, 20.242], [1.635, 3.257, 20.258], [2.72, 3.234, 23.85], [1.158, 9.186, 14.591], [5.482, 4.978, 22.085], [9.675, 4.971, 18.229], [6.937, 5.071, 18.152], [5.481, 8.48, 22.083], [10.408, 10.235, 23.898], [5.648, 10.281, 18.579], [7.966, 10.234, 23.848], [8.008, 8.483, 21.891], [5.483, 1.481, 22.08], [4.407, 1.436, 18.141], [2.717, 10.231, 23.846], [6.891, 10.254, 20.258], [1.65, 4.999, 18.273], [2.761, 1.486, 21.891], [9.399, 10.274, 19.834], [2.759, 8.485, 21.886], [6.972, 1.341, 18.253], [5.159, 10.23, 23.895], [5.157, 6.728, 23.898], [4.354, 8.477, 17.964], [5.643, 6.672, 18.547], [1.347, 10.236, 22.373], [3.02, 1.473, 19.73], [8.01, 4.982, 21.893], [10.408, 6.732, 23.899], [4.452, 4.984, 18.118], [7.965, 6.736, 23.849], [4.149, 10.174, 19.949], [6.6, 3.23, 22.373], [8.294, 1.517, 19.78], [1.35, 3.236, 22.375], [5.528, 9.79, 16.401], [6.847, 6.658, 20.221], [8.012, 1.486, 21.892], [9.378, 6.709, 20.094], [7.969, 3.234, 23.85], [3.062, 4.96, 19.717], [4.01, 8.479, 23.471], [9.26, 8.483, 23.476], [8.234, 4.97, 19.749], [6.596, 6.73, 22.374], [9.263, 4.982, 23.477], [2.716, 6.735, 23.842], [4.015, 1.48, 23.474], [1.636, 8.421, 18.231], [0.355, 3.285, 18.694], [6.598, 10.231, 22.373], [0.231, 8.485, 22.086], [1.627, 10.203, 20.174], [6.88, 3.238, 20.101], [9.662, 8.372, 18.214], [6.837, 8.468, 18.383], [9.264, 1.485, 23.478], [2.952, 8.495, 19.75], [0.233, 1.489, 22.087], [2.761, 4.98, 21.889], [1.345, 6.734, 22.37], [3.117, 7.689, 12.304], [1.62, 1.558, 18.286], [0.231, 4.984, 22.084], [5.081, 8.549, 16.742], [0.197, 10.404, 16.415], [2.407, 6.744, 14.609], [7.179, 8.634, 14.139], [4.132, 6.773, 19.913], [2.52, 1.765, 12.472], [8.258, 1.298, 15.988], [4.123, 3.216, 19.891], [0.425, 5.441, 14.56], [9.43, 3.265, 20.133], [9.597, 1.732, 18.129], [4.004, 1.67, 15.216], [5.413, 7.337, 16.21], [6.364, 5.071, 15.226], [1.71, 9.936, 12.22], [0.062, 9.725, 15.194], [5.929, 2.936, 16.376]]}, "structure_after_r2SCAN": {"cell_angstrom": [10.5, 10.5, 29.0], "elements": "O O O O O Si Si Si Si O Si Si O O O O O O O O Si Si O O Si Si O O O O Si O O Si Si O O Si O O Si Si Si Si O Si O O O O O O Si Si O O O Si O O O O O Si O O O O O Si O O Hf O Hf Hf Hf Hf O O O O O O O O O O O Hf O O O O O O O O O O O O O O Hf Hf Hf O O O O O Hf Hf Hf O O O O O Hf Hf Hf Hf Hf Hf O Hf O Hf Hf O O O O O Hf Hf O O Hf O O O B O Ba Ba O O Ba O O O O Ba O Ba Ba B O", "tags": "01101001111001001110010101100011110000111111101110000111000000000011100122111121112121122122212112121221121221212121121212212222112211112122211211111111111111111", "positions_angstrom": [[1.5, 6.109, 8.432], [8.774, 3.339, 10.172], [9.545, 9.395, 11.636], [9.453, 1.032, 5.105], [10.334, 6.855, 12.39], [4.208, 8.184, 6.11], [9.647, 2.476, 5.9], [9.758, 5.646, 13.456], [9.514, 7.757, 11.347], [3.664, 9.168, 10.188], [8.226, 4.574, 9.25], [3.072, 6.487, 8.299], [7.533, 4.379, 7.801], [9.482, 4.264, 12.511], [8.498, 3.562, 5.486], [2.8, 2.696, 7.424], [2.375, 1.638, 9.783], [0.994, 3.484, 10.957], [5.684, 0.446, 13.616], [9.347, 2.106, 7.463], [7.524, 4.675, 6.215], [9.942, 3.23, 11.362], [7.769, 8.031, 7.544], [5.85, 5.281, 12.167], [6.704, 9.218, 7.574], [0.022, 6.626, 8.714], [5.568, 7.57, 11.132], [3.265, 4.152, 5.34], [8.193, 6.123, 5.83], [9.105, 8.671, 5.304], [2.422, 2.654, 11.14], [5.937, 2.708, 12.217], [9.132, 0.466, 9.606], [6.051, 1.088, 12.22], [9.963, 10.041, 5.616], [0.976, 9.902, 5.097], [5.645, 8.907, 6.389], [2.952, 1.328, 8.289], [5.212, 0.516, 10.972], [9.905, 1.616, 11.805], [6.621, 6.344, 11.19], [3.952, 7.7, 10.926], [9.002, 0.395, 11.21], [4.835, 3.935, 12.317], [9.591, 5.385, 9.052], [2.338, 2.895, 5.867], [7.564, 0.563, 11.859], [3.589, 6.589, 9.814], [7.057, 5.442, 9.943], [3.351, 7.867, 7.463], [0.69, 3.065, 5.735], [9.98, 10.101, 7.239], [4.397, 5.188, 5.978], [4.851, 10.17, 9.678], [5.972, 9.213, 9.017], [3.706, 3.709, 11.132], [5.934, 4.643, 5.775], [2.359, 10.478, 5.712], [3.961, 5.355, 7.546], [3.424, 9.337, 5.29], [2.252, 0.192, 7.344], [2.692, 1.472, 5.117], [4.458, 0.77, 8.552], [8.807, 7.499, 6.437], [10.143, 7.243, 7.3], [4.354, 6.725, 5.363], [7.964, 7.273, 11.455], [8.35, 6.18, 13.997], [4.235, 4.092, 13.784], [9.003, 0.622, 8.02], [7.481, 0.161, 7.59], [10.292, 7.694, 9.914], [4.26, 4.992, 23.206], [5.41, 3.242, 23.63], [8.503, 8.514, 19.489], [5.85, 3.231, 18.123], [0.522, 6.734, 18.412], [0.602, 10.211, 18.12], [10.66, 3.251, 23.634], [9.306, 9.784, 14.556], [1.842, 6.766, 19.963], [1.876, 3.273, 19.98], [2.968, 3.249, 23.581], [1.108, 8.969, 14.426], [5.73, 4.993, 21.817], [9.897, 4.997, 17.979], [7.149, 5.078, 17.906], [5.729, 8.494, 21.814], [10.656, 10.25, 23.629], [5.866, 10.306, 18.335], [8.214, 10.249, 23.58], [8.256, 8.498, 21.623], [5.731, 1.496, 21.812], [4.628, 1.455, 17.909], [2.965, 10.246, 23.577], [7.134, 10.265, 19.985], [1.878, 5.022, 17.987], [3.009, 1.501, 21.622], [9.631, 10.289, 19.558], [3.007, 8.5, 21.617], [7.197, 1.357, 17.99], [5.407, 10.245, 23.627], [5.405, 6.743, 23.629], [4.535, 8.489, 17.771], [5.858, 6.683, 18.315], [1.595, 10.251, 22.104], [3.24, 1.491, 19.472], [8.258, 4.997, 21.625], [10.656, 6.747, 23.63], [4.666, 5.003, 17.848], [8.213, 6.751, 23.58], [4.383, 10.194, 19.712], [6.849, 3.245, 22.105], [8.532, 1.536, 19.515], [1.598, 3.251, 22.106], [5.642, 9.806, 16.185], [7.091, 6.682, 19.953], [8.26, 1.5, 21.624], [9.614, 6.737, 19.833], [8.217, 3.248, 23.582], [3.284, 4.984, 19.447], [4.258, 8.494, 23.203], [9.508, 8.498, 23.208], [8.471, 4.99, 19.492], [6.844, 6.745, 22.105], [9.511, 4.997, 23.209], [2.964, 6.75, 23.573], [4.263, 1.495, 23.205], [1.846, 8.447, 17.962], [0.579, 3.307, 18.436], [6.846, 10.246, 22.104], [0.479, 8.5, 21.818], [1.859, 10.228, 19.896], [7.125, 3.249, 19.845], [9.867, 8.389, 17.934], [7.042, 8.477, 18.109], [9.512, 1.5, 23.209], [3.175, 8.513, 19.491], [0.481, 1.504, 21.818], [3.009, 4.995, 21.62], [1.594, 6.749, 22.102], [3.163, 7.682, 12.289], [1.856, 1.574, 18.002], [0.479, 4.999, 21.816], [5.203, 8.569, 16.533], [0.379, 10.457, 16.15], [2.417, 6.658, 14.551], [7.184, 8.686, 14.054], [4.369, 6.78, 19.678], [2.516, 1.759, 12.448], [8.491, 1.497, 15.702], [4.358, 3.242, 19.635], [0.408, 5.342, 14.495], [9.672, 3.287, 19.879], [9.824, 1.764, 17.874], [4.035, 1.697, 15.195], [5.515, 7.369, 15.972], [6.363, 5.088, 15.049], [1.747, 9.913, 12.18], [0.103, 9.671, 15.026], [6.113, 2.94, 16.153]]}, "run_times": ["melt and quench of 2 cells with the learned potential PET-MAD, 64 runs (161 atoms): 2,412 to 5,776 s each on 4 vCPUs (AMD EPYC, Intel Xeon).", "r²SCAN relaxation, 127 runs (161 atoms): 145 to 1,361 s each on 16 vCPUs (AMD EPYC, Intel Xeon).", "HSE06 single point, 4 runs (161 atoms): 415 to 1,049 s each on 16 vCPUs (AMD EPYC, Intel Xeon)."]}